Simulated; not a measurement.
{"formula": "Tl3Cu2NiF9", "space_group": "P-3m1", "property": "magnetic ground state among collinear orders", "method": {"name": "r²SCAN+U (U = 2.4 eV on Ni)", "program": "dft", "known_error": "On oxides and halides with a U in our tests, it told rightly whether a magnet has a net moment or is an antiferromagnet in 158 of 184, missed measured ordered moments by 0.3 μB on average, and gave an order to 10 of 11 that really have none. Its competing phases and elements may have used any of our builds. Put on one zero, their energies agreed within 0.13 meV per atom in nine of ten, but about one magnetic run in fifty ended in another state."}, "notes": ["The moments are spins alone, and a site's is that within a sphere whose radius is about 0.4 of its atom's shortest bond.", "A label such as F1 counts that element's sites, in the structure's order.", "The values with spin–orbit coupling rest on a further run, with no atom moved and the spins started along c. All the others leave it out.", "The polarisation is averaged over about 0.1 eV, and is negative since it favours the spin of the negative moments."], "caution": "Some of these results are doubtful; see the notes after them.", "structure": {"cell": {"a": 5.783, "c": 7.079}, "sites": [["Tl", "1a", 0, 0, 0], ["Tl", "2d", "1/3", "2/3", 0.3361], ["Cu", "2d", "1/3", "2/3", 0.8359], ["Ni", "1b", 0, 0, 0.5], ["F", "3e", 0.5, 0, 0], ["F", "6i", 0.1658, 0.8342, 0.6664]], "relaxed_in": "r²SCAN+U (U = 2.4 eV on Ni)", "starting_structure": "a calculated one from the Alexandria database"}, "values": {"magnetic_order": "ferrimagnetic", "kind_of_order_is_decided_in_this_method": true, "net_moment_μB_per_formula_unit": 0.0, "site_moments_μB": {"Cu": 0.75, "Ni": -1.73, "F1": 0.09}, "spin_polarisation_at_fermi_level_percent": -100, "whole_band_gap_of_the_insulating_spin_eV": 3.67, "with_spin_orbit": {"sizes_of_spin_moments_μB": {"Cu": 0.75, "Ni": 1.73}}, "without_it_on_the_same_k_points": {"sizes_of_spin_moments_μB": {"Cu": 0.75, "Ni": 1.73}}, "list_of_orders": [{"order": "the ground state's order (spins opposed in none of the Cu–Cu pairs at 4.06 Å and all of the Cu–Ni pairs at 4.11 Å)", "energy_meV_per_magnetic_atom": -44}, {"order": "spins opposed in 1/3 of the Cu–Cu pairs at 4.06 Å and 2/3 of the Cu–Ni pairs at 4.11 Å", "energy_meV_per_magnetic_atom": -7.3}, {"order": "spins opposed in 1/3 of the Cu–Cu pairs at 4.06 Å and 1/3 of the Cu–Ni pairs at 4.11 Å", "energy_meV_per_magnetic_atom": -5.0}, {"order": "parallel spins", "energy_meV_per_magnetic_atom": 0}, {"order": "spins opposed in all of the Cu–Cu pairs at 4.06 Å and all of the Cu–Ni pairs at 4.11 Å", "energy_meV_per_magnetic_atom": 56}]}, "ground_state": {"method": "r²SCAN+U", "program": "dft", "energy_above_hull_meV_per_atom": 33}, "notes_on_the_results": {"notes": ["By their coarse meshes of k-points, the list's energies can be several meV off.", "Spins are parallel out to 4.07 Å, and opposed in all of the Cu–Ni pairs at 4.10 Å and in all at 5.77 Å. The pairs that F bridges at over 140° are Cu–F–Cu at 4.07 Å (180°), all parallel; and Cu–F–Ni at 4.10 Å (180°), all opposed.", "This is the lowest state found from ten collinear starts. The list's distances and energies, per Cu or Ni atom, are from rougher runs with fewer k-points, on the structure relaxed from parallel spins. With the two compared states relaxed and with the full k-points, this state lies 46 meV per Cu or Ni atom below parallel spins. The list leaves out further states, from +30 up.", "The Cu ions lie on a symmetry axis and, by a rough count from the net moment, may have their d level partly filled, and no run started from a Jahn–Teller distortion that alternates from ion to ion. So r²SCAN+U could have missed a gap that needs such a distortion, or an order of the orbitals or charges.", "The electrons with a U may settle in several states, and this is the lowest that a search found in this cell.", "It is a half-metal, with its gap in the spin of the positive moments.", "The crystal comes out as a metal with its U, which suits insulators: a U favours moments, and an order of charges or orbitals that would open a gap can be missed."]}}